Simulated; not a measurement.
{"formula": "AgCuHgSiS4", "space_group": "I-4", "property": "shifts of the vibrations at Γ with pressure", "method": {"name": "harmonic modes at Γ, from force constants by perturbation theory in r²SCAN, in cells with 2% less and more volume, with the shape and atoms relaxed", "program": "The DFT code, with our own scripts for the modes and their slopes", "known_error": "In our tests on 14 insulators without moments, half of 62 measured slopes, all under 10 cm⁻¹ per GPa, were met within 0.4, and nine in ten within 1.1."}, "notes": ["A Grüneisen parameter is −d ln ν/d ln V, and a slope is that times the frequency over the bulk modulus, both at zero pressure and 0 K.", "Under 50 cm⁻¹ neither a Grüneisen parameter nor a slope counts as a value, since a small error in the forces can change them much.", "In our tests, two codes' Grüneisen parameters differed by up to 0.15 for lines above 170 cm⁻¹, and mostly by up to 0.4 for those from 90 to 150, and none under 90 was compared. For a line near 90 cm⁻¹ that pressure softens fast, they were −5.9 and −4.4.", "Polar modes are taken at their transverse frequencies.", "The values leave out spin–orbit coupling.", "The remaining notes are on the crystal's structure and ground state.", "r²SCAN puts Cu's and Ag's filled d levels too high, so such a compound's gap is typically 0.6 to 1.1 eV too narrow, and can close."], "structure": {"cell": {"a": 5.574, "c": 10.657}, "sites": [["Ag", "2a", 0, 0, 0], ["Cu", "2b", 0, 0, 0.5], ["Hg", "2c", 0, 0.5, 0.25], ["Si", "2d", 0, 0.5, 0.75], ["S", "8g", 0.197, 0.2662, 0.6277]], "relaxed_in": "r²SCAN", "starting_structure": "a calculated one from the Open Quantum Materials Database"}, "values": {"highest_mode_slope_cm-1_per_GPa": 7.9, "highest_mode_gruneisen_parameter": 1.14, "least_gruneisen_parameter_of_modes_from_50_cm-1": 0.7, "modes": [{"frequency_cm-1": 32, "symmetry": "E", "allowed_in": "Raman and infrared", "gruneisen_parameter": null, "slope_cm-1_per_GPa": null, "kinetic_energy_and_motion": "Hg 45%, Ag 34%"}, {"frequency_cm-1": 48, "symmetry": "B", "allowed_in": "Raman and infrared", "gruneisen_parameter": null, "slope_cm-1_per_GPa": null, "kinetic_energy_and_motion": "Hg 57%, Ag 25%"}, {"frequency_cm-1": 59, "symmetry": "B", "allowed_in": "Raman and infrared", "gruneisen_parameter": 0.7, "slope_cm-1_per_GPa": 0.6, "kinetic_energy_and_motion": "Ag 41%, Cu 38%"}, {"frequency_cm-1": 92, "symmetry": "E", "allowed_in": "Raman and infrared", "gruneisen_parameter": 1.8, "slope_cm-1_per_GPa": 2.3, "kinetic_energy_and_motion": "Cu 49%, Ag 34%"}, {"frequency_cm-1": 152, "symmetry": "E", "allowed_in": "Raman and infrared", "gruneisen_parameter": 2.5, "slope_cm-1_per_GPa": 5.3, "kinetic_energy_and_motion": "S 48%, Cu 22%, Si 15%"}, {"frequency_cm-1": 152, "symmetry": "B", "allowed_in": "Raman and infrared", "gruneisen_parameter": 2.7, "slope_cm-1_per_GPa": 5.8, "kinetic_energy_and_motion": "Cu 41%, S 38%"}, {"frequency_cm-1": 236, "symmetry": "E", "allowed_in": "Raman and infrared", "gruneisen_parameter": 1.79, "slope_cm-1_per_GPa": 5.9, "kinetic_energy_and_motion": "S 88%"}, {"frequency_cm-1": 256, "symmetry": "A", "allowed_in": "Raman", "gruneisen_parameter": 1.61, "slope_cm-1_per_GPa": 5.8, "kinetic_energy_and_motion": "S 100%"}, {"frequency_cm-1": 275, "symmetry": "B", "allowed_in": "Raman and infrared", "gruneisen_parameter": 0.79, "slope_cm-1_per_GPa": 3.0, "kinetic_energy_and_motion": "S 86%"}, {"frequency_cm-1": 275, "symmetry": "A", "allowed_in": "Raman", "gruneisen_parameter": 1.47, "slope_cm-1_per_GPa": 5.6, "kinetic_energy_and_motion": "S 100%"}, {"frequency_cm-1": 277, "symmetry": "E", "allowed_in": "Raman and infrared", "gruneisen_parameter": 1.34, "slope_cm-1_per_GPa": 5.2, "kinetic_energy_and_motion": "S 80%; stretches Cu–S"}, {"frequency_cm-1": 296, "symmetry": "B", "allowed_in": "Raman and infrared", "gruneisen_parameter": 1.67, "slope_cm-1_per_GPa": 6.9, "kinetic_energy_and_motion": "S 92%; stretches Cu–S"}, {"frequency_cm-1": 381, "symmetry": "A", "allowed_in": "Raman", "gruneisen_parameter": 1.16, "slope_cm-1_per_GPa": 6.2, "kinetic_energy_and_motion": "S 100%"}, {"frequency_cm-1": 469, "symmetry": "E", "allowed_in": "Raman and infrared", "gruneisen_parameter": 1.21, "slope_cm-1_per_GPa": 8.0, "kinetic_energy_and_motion": "Si 62%, S 38%; stretches Si–S"}, {"frequency_cm-1": 496, "symmetry": "B", "allowed_in": "Raman and infrared", "gruneisen_parameter": 1.14, "slope_cm-1_per_GPa": 7.9, "kinetic_energy_and_motion": "Si 63%, S 37%; stretches Si–S"}], "bulk_modulus_GPa": 72, "percent_change_of_axes_for_1_percent_of_volume": {"a": 0.29, "c": 0.43}}, "ground_state": {"method": "r²SCAN", "program": "dft", "energy_above_hull_meV_per_atom": 7, "magnetic_order": "none"}, "notes_on_the_results": {"notes": ["A separate calculation of its harmonic spectrum, by frozen waves, found no imaginary mode at its own wavevectors."]}, "run_times": {"this_property": ["r²SCAN relaxation in a fixed cell, 3 runs (8 atoms, 245 k-points): from 13 s to 17 s (both of those: 3 steps) on 4 vCPUs, summing to 45 s.", "r²SCAN relaxation in a fixed cell, 2 runs (8 atoms, 245 k-points, 2 steps): 8 to 10 s each on 16 vCPUs (AMD EPYC).", "r²SCAN DFPT Γ-point phonons with their ground state, 4 runs (8 atoms): from 30 s (245 k-points) to 1.8 min (972 k-points) on 16 vCPUs (AMD EPYC), summing to 5.2 min.", "Together these used 91 vCPU-minutes."]}}